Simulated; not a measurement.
{"formula": "La2Ge2Te", "space_group": "R-3m", "property": "plasma frequency and Fermi velocity", "method": {"name": "r²SCAN+rVV10", "program": "The DFT code and BoltzTraP2 26.3.1", "known_error": "In our tests on 28 metals, its plasma frequencies missed the measured ones by 13% in the median and were mostly too high, most of all in the magnets Fe and FeSn, at 1.7 and 2.6 times the measured."}, "notes": ["BoltzTraP2 interpolated the bands from 1166 irreducible k-points. The sums over the Fermi surface are at 300 K, without spin–orbit coupling. The plasma frequency is Drude's, unscreened. All electrons are taken to have one mean free path λ, which isn't calculated. Correlations that make electrons heavier are left out."], "values": {"plasma_frequency_eV": 3.33, "rms_fermi_velocity_1e5_m_per_s": 5.36, "resistivity_times_mean_free_path_1e-16_ohm_m2": 26.6, "lowest_plasma_frequency_eV": 1.55, "highest_plasma_frequency_eV": 3.93, "resistivity_times_mean_free_path_along_best_axis_1e-16_ohm_m2": 19.9, "resistivity_times_mean_free_path_along_worst_axis_1e-16_ohm_m2": 83.2}, "structure": {"cell": {"a": 4.412, "c": 24.803}, "sites": [["La", "6c", 0, 0, 0.4178], ["Ge", "6c", 0, 0, 0.1716], ["Te", "3a", 0, 0, 0]], "relaxed_in": "r²SCAN+rVV10", "starting_structure": "a calculated one from the Alexandria database"}, "ground_state": {"method": "r²SCAN+rVV10", "program": "dft", "energy_above_hull_meV_per_atom": 0, "magnetic_order": "none"}, "notes_on_the_results": {"notes": ["The plasma frequency is 3.93 eV in the ab plane and 1.55 along c, with a root mean square of 3.33. On their own k-mesh, these sums have 0.41 states per eV and atom at the Fermi level.", "The resistivity times λ is 19.9 × 10⁻¹⁶ Ω m² in the ab plane and 83.2 along c, with a harmonic mean of 26.6.", "The remaining notes are on the crystal's structure and ground state.", "The crystal's relaxation began in space group C2/m with 5 atoms in the primitive cell, and ended within 0.03 Å of the higher symmetry of space group R-3m."]}, "run_times": {"this_property": ["r²SCAN+rVV10 single point with band energies, 5 runs (5 atoms, 324 k-points): from 11 s (bands at 424 k-points) to 27 s (bands at 1,166 k-points) on 16 vCPUs (AMD EPYC), summing to 78 s.", "BoltzTraP2, band interpolation and Boltzmann transport, 3 runs (5 atoms): from 5 s (3 bands, 148 irreducible k-points) to 9 s (4 bands, 1,166 irreducible k-points) on 4 vCPUs (AMD EPYC), summing to 19 s.", "Together these used 22 vCPU-minutes."]}}